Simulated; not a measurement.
{"formula": "SrEu2(AsO4)2", "space_group": "R-3m", "property": "refractive index and optical absorption", "method": {"name": "r²SCAN by independent particles, moved to HSE06's gap, without excitons, local fields, phonons or spin–orbit coupling", "program": "dft", "known_error": "We have no test on magnets, and in our tests on 54 other crystals with direct gaps over 1.2 eV, it missed the refractive index measured below the gap by 3% on average."}, "notes": ["The onsets share the error of HSE06's gap. In our tests on three rock-salt chalcogenides of divalent europium, HSE06's gap was 1 to 1.5 eV narrower than the measured one, and we have no test on its other compounds.", "The remaining notes are on the crystal's structure and ground state.", "r²SCAN can make the volume of a compound of divalent Eu 5% too small.", "r²SCAN puts europium's filled 4f states too high, so the real gap may be much wider than r²SCAN's.", "r²SCAN can choose the wrong magnetic order, or give one to a crystal that really has none."], "caution": "Some of these results are doubtful; see the notes after them.", "structure": {"cell": {"a": 5.581, "c": 20.019}, "sites": [["Sr", "3a", 0, 0, 0], ["Eu", "6c", 0, 0, 0.2023], ["As", "6c", 0, 0, 0.4061], ["O", "6c", 0, 0, 0.3222], ["O", "18h", 0.1652, 0.8348, 0.5656]], "relaxed_in": "r²SCAN", "starting_structure": "a calculated one, made by putting other elements into a structure from the Materials Project or the Crystallography Open Database and relaxing it with the learned potential PET-OMat"}, "values": {"refractive_index_at_long_wavelengths": 1.86, "electronic_permittivity": 3.45, "refractive_index_at_589_nm": 1.91, "refractive_index_at_589_nm_by_polarisation": {"across c": 1.9, "along c": 1.92}, "birefringence_at_long_wavelengths": 0.015, "birefringence_at_589_nm": 0.019, "abbe_number": null, "onset_of_direct_absorption_at_1_per_μm_eV": 3.26, "onset_above_band_gap_eV": 0.83, "onset_of_direct_absorption_at_10_per_μm_eV": 3.57, "direct_absorption_at_589_nm_per_μm": 0, "efficiency_of_an_ideal_solar_cell_0.5_μm_thick_by_direct_absorption_percent": 6.6}, "ground_state": {"method": "r²SCAN", "program": "dft", "energy_above_hull_meV_per_atom": 52, "magnetic_order": "ferromagnetic", "kind_of_order_is_decided_in_this_method": false}, "notes_on_the_results": {"notes": ["Every transition is moved up by 2.09 eV, which makes the least direct gap 2.44 eV, as in HSE06. That is also its band gap, to within 0.02 eV.", "The transition across r²SCAN's least direct gap, at Γ, is weak: its Kane energy 2|p|²/m is 0.02 eV, as a mean over polarisations (0.00 across c and 0.05 along c). No transition at that point up to 3.0 eV higher has a mean Kane energy of 1 eV.", "Direct absorption that is under 1 per μm, but can still matter in a thick piece, begins at the least direct gap of 2.44 eV.", "Some polarisation reaches 1 per μm at 2.77 eV, and at 3.36 eV all of them do, a spread of 0.59 eV. By axis, it is first reached at 3.36 eV across c and 2.77 eV along c.", "Up to 9 eV, the mean ε₂, smoothed by 0.1 eV, has peaks of 1.5 at 4.0 eV and 0.63 at 5.4 eV.", "The mean index rises by 0.0560 from 656 to 486 nm, for an Abbe number of 16.2, which doesn't count, since the crystal absorbs at or near those wavelengths.", "Sunlight (AM1.5G) offers 7.1 mA/cm² above the band gap of 2.43 eV, of which a film 500 nm thick on a mirror, with no reflection at its front, absorbs 3.4. With only the radiative loss of a perfect absorber with that gap, a film's efficiency would be 6.6%. That is as uncertain as the absorption near the edge.", "The shift exceeds the gap that it corrects, so the strength of the absorption near the edge is uncertain. Where that absorption is strong, the index is uncertain too, even at long wavelengths. In a magnet one shift for all transitions is crude, and those within an ion's own shell, which colour many such crystals, are missing. r²SCAN misplaces the f levels of Eu, so the transitions from or to them are unreliable.", "The remaining notes are on the crystal's structure and ground state.", "Going by its formulas, the lowest mixture of competing phases holds more trivalent Eu than the crystal does. r²SCAN binds that ion too weakly, and so puts the crystal too low against that mixture.", "The magnetic order is undecided, since the lowest states are too close to rank with confidence.", "The gap depends on the order: in r²SCAN and on the same k-points, another state, with opposed spins and no net moment, has a gap that is 0.11 eV wider."]}, "run_times": {"this_property": ["HSE06 single point with band energies (13 atoms, 49 k-points, bands at 4 k-points, spin-polarised): 63 s on 16 vCPUs (Intel Xeon).", "r²SCAN single point with independent-particle optics (13 atoms, 242 k-points, 121-point k-mesh for the optics, 137 bands, k·p interpolation between the k-points, spin-polarised): 2.2 min on 4 vCPUs (Intel Xeon).", "r²SCAN single point with independent-particle optics (13 atoms, 242 k-points, 1 k-point for the optics, 45 empty bands, spin-polarised): 1.9 min on 4 vCPUs (Intel Xeon).", "Together these used 33 vCPU-minutes."]}}